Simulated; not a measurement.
{"reaction": "[Bi(OiPr)3]2 → 2 Bi(OiPr)3", "what": "Splitting the dimer of triisopropoxobismuth, in the gas", "ligands": {"OiPr": "isopropoxo"}, "about": "Each species is calculated as one uncharged molecule in vacuum, in its lowest form found, whatever its form in a real solid, liquid or vapour. Molecules are chosen to fill series, and some have never been made.", "series": ["Splitting the dimer of M(OiPr)3, in the gas", "Splitting the dimer of BiZ3, in the gas"], "method": {"program": "The DFT code, in Gaussian basis sets, with all electrons and scalar relativity (X2C).", "structures": "Shapes, conformers and spins were searched with the learned potential OrbMol-v2. The lowest few of each spin were then relaxed in PBE0-D3(BJ), which also gave the harmonic vibrations. That used x2c-TZVPPall on C and H, and the energies' basis on other atoms.", "energies": "Single points on those structures, each with a search for lower electronic states, in x2c-TZVPPall (quadruple zeta from K on) with added diffuse functions, and with no counterpoise correction. Open shells are unrestricted, and so is a singlet where that lowers it. Each species has the spin that is lowest in ωB97M-V, which is the main method. ωB97M(2) is a double hybrid.", "thermal_terms": "An ideal gas at 1 bar, of rigid rotors with PBE0-D3(BJ)'s unscaled harmonic vibrations. The entropy of modes under about 100 cm⁻¹ is damped by Grimme's formula. Only one conformer counts, so entropies and free energies of floppy molecules are rough. All the methods share these terms, and the spin–orbit shift.", "charges_and_bond_orders": "Intrinsic charges and spin populations come from the DFT code's own form of intrinsic atomic orbitals, and bond orders are Wiberg–Mayer indices in similar orbitals.", "spin_orbit_coupling": "Its shift is that of self-consistent two-component PBE0, in a triple-zeta basis with spin–orbit core potentials on heavy atoms. A light degenerate radical has its first-order lowering instead, and a free F, Cl or Br atom has its hydride's shift plus that lowering (an atom's from the DFT code's built-in PBE atom)."}, "check_against_measurements": "This reaction counts as unchecked, as the check had too few cases like it. On 20 measured enthalpies of splitting dimers (halides of Li, Na, K, Al, Ga, In, Sn and Fe, and Al2Me6), ωB97M-V is off by a mean of 5 kJ/mol (3.1%), and passes the marks that were set beforehand.", "check_of_the_search": "Of 139 random reactions that were searched again, with 2.5 times the effort and other random starts, 0 of 263 species and 2 of 32 saddles came out over 4 kJ/mol lower. The largest fall in a barrier was 41 kJ/mol (13%). The reaction enthalpies moved by a mean of 0.1 kJ/mol (0.04%). That leaves out 1 whose repeat hadn't ended.", "products_less_reactants": {"enthalpy_at_298_K_kJ_per_mol": {"ωB97M-V": 87.4, "PBE0-D3(BJ)": 82.4, "r²SCAN-D4": 79.4, "ωB97M(2)": 83.4}, "agreement": "The 4 values agree on its sign. They span 8 kJ/mol, or 9% of ωB97M-V's.", "its_parts_kJ_per_mol": {"ωB97M-V electronic energy": 96.8, "spin–orbit shift": -3.9, "PBE0-D3(BJ) zero-point energy": -4.2, "heating to 298 K": -1.3}, "PBE0-D3(BJ)_entropy_at_298_K_J_per_mol_K": 205, "ωB97M-V_Gibbs_energy_at_1_bar_kJ_per_mol": {"298 K": 26, "500 K": -17, "700 K": -60}, "D3(BJ)_dispersion's_part_of_PBE0's_value_kJ_per_mol": 46.9}, "ceilings_on_the_rate": {"method": "A rough ceiling, as no path was searched: the equilibrium constant, times the rate at which the two products would rejoin if every collision of hard spheres 5 Å across did so, and at most kT/h. A barrier to rejoining, a change of spin or the need to line up makes the real rate lower, perhaps by powers of ten. It's the forward rate alone, in the high-pressure limit, so a small molecule at a reactor's pressure can be far slower, and a surface far faster. The rates aren't checked against measurements, and an error of 10 kJ/mol changes one 8-fold at 300 °C. The methods share their entropies, whose error can be tenfold too, and isn't in the spread.", "200 °C": {"log10_of_the_rate_per_s": {"ωB97M-V": 10.4, "PBE0-D3(BJ)": 10.9, "r²SCAN-D4": 11.3, "ωB97M(2)": 10.8}, "spread_across_methods_in_powers_of_ten": 0.9, "in_ωB97M-V": {"set_by": "the products' parting", "ΔH_kJ_per_mol": 85, "log10_of_the_prefactor_of_exp(−ΔH/RT)_per_s": 19.7}}, "300 °C": {"log10_of_the_rate_per_s": {"ωB97M-V": 12.1, "PBE0-D3(BJ)": 12.5, "r²SCAN-D4": 12.8, "ωB97M(2)": 12.4}, "spread_across_methods_in_powers_of_ten": 0.7, "in_ωB97M-V": {"set_by": "the products' parting", "ΔH_kJ_per_mol": 83, "log10_of_the_prefactor_of_exp(−ΔH/RT)_per_s": 19.6}}, "400 °C": "In every method it's at the cap that kT/h sets, 10^13.1 per s, so the energies don't limit it."}, "species": [{"species": "[Bi(OiPr)3]2", "name": "triisopropoxobismuth dimer", "formula": "C18H42Bi2O6", "spin": "singlet", "starts_relaxed": {"by the learned potential": 92, "by DFT, until clearly higher": 4}, "in_PBE0-D3(BJ)": {"bonds_to_the_centre": [{"ligand": "OiPr", "count": 2, "distances_Å": {"Bi–O": 2.075}, "bond_order": 0.69, "relaxed_force_constant_N_per_m": 232, "ligand's_intrinsic_charge_e": -0.52}, {"ligand": "OiPr", "count": 1, "binds": "bridging", "distances_Å": {"Bi–O": [2.126, 2.601]}, "sum_of_those_bonds'_orders": 0.77, "ligand's_intrinsic_charge_e": -0.47}, {"ligand": "OiPr", "count": 2, "distances_Å": {"Bi–O": 2.053}, "bond_order": 0.73, "relaxed_force_constant_N_per_m": 258, "ligand's_intrinsic_charge_e": -0.49}, {"ligand": "OiPr", "count": 1, "binds": "bridging", "distances_Å": {"Bi–O": [2.126, 2.625]}, "sum_of_those_bonds'_orders": 0.76, "ligand's_intrinsic_charge_e": -0.47}], "angles_degrees": {"O–Bi–O": [68, 89, 93, 94, 97, 162]}, "distance_between_the_centres_Å": 3.924, "bond_order_between_the_centres": 0.0, "centre's_charge_e": {"intrinsic": 1.48, "Bader": 1.87}, "dipole_moment_D": 0.31, "highest_filled_level_eV": -6.9, "orbital_gap_eV": 6.08, "zero_point_energy_kJ_per_mol": 1543.3, "entropy_at_298_K_J_per_mol_K": 950, "strongest_harmonic_infrared_bands_[cm⁻¹,km/mol]": [[570, 226], [998, 269], [1151, 413], [3043, 186], [3127, 366]], "atoms_Å": "Bi 0.000 0.000 0.000; C -2.002 -3.769 -0.793; C -1.051 -2.681 -1.253; C -1.180 -2.406 -2.740; O -1.327 -1.510 -0.513; H -1.815 -4.703 -1.326; H -1.890 -3.952 0.277; H -3.034 -3.464 -0.977; H -0.020 -3.012 -1.063; H -0.457 -1.650 -3.048; H -2.187 -2.046 -2.966; H -0.998 -3.312 -3.324; C -1.080 -2.217 2.805; C 0.259 -2.295 2.100; C 1.310 -2.958 2.969; O 0.719 -0.999 1.734; H -0.994 -1.614 3.711; H -1.833 -1.776 2.150; H -1.425 -3.214 3.088; H 0.137 -2.893 1.191; H 2.282 -2.964 2.473; H 1.028 -3.991 3.182; H 1.407 -2.440 3.927; C 3.674 -0.515 -2.080; C 2.773 -1.002 -0.962; C 2.901 -2.499 -0.752; O 1.442 -0.669 -1.299; H 3.558 0.559 -2.228; H 4.723 -0.725 -1.858; H 3.410 -1.015 -3.015; H 3.063 -0.492 -0.033; H 2.612 -3.031 -1.661; H 3.929 -2.772 -0.502; H 2.252 -2.830 0.060; Bi 2.260 0.533 3.162; C 3.924 4.452 3.980; C 2.926 3.369 4.345; C 2.731 3.264 5.846; O 3.393 2.143 3.824; H 3.597 5.427 4.350; H 4.047 4.517 2.897; H 4.898 4.224 4.418; H 1.955 3.623 3.897; H 1.983 2.503 6.074; H 3.673 2.989 6.325; H 2.394 4.215 6.266; C 3.883 2.467 0.542; C 2.405 2.623 0.846; C 1.639 3.122 -0.364; O 1.835 1.388 1.263; H 4.033 1.730 -0.249; H 4.426 2.155 1.435; H 4.307 3.417 0.210; H 2.292 3.356 1.653; H 0.581 3.258 -0.132; H 2.036 4.082 -0.696; H 1.731 2.415 -1.194; C -1.717 1.214 4.705; C -0.698 1.448 3.607; C -0.785 2.860 3.057; O 0.580 1.195 4.145; H -1.643 0.196 5.088; H -2.732 1.374 4.336; H -1.535 1.903 5.533; H -0.910 0.738 2.794; H -0.592 3.583 3.853; H -1.778 3.057 2.646; H -0.048 3.012 2.268"}}, {"species": "Bi(OiPr)3", "name": "triisopropoxobismuth", "formula": "C9H21BiO3", "spin": "singlet", "starts_relaxed": {"by the learned potential": 56, "by DFT, until clearly higher": 2}, "in_PBE0-D3(BJ)": {"bonds_to_the_centre": [{"ligand": "OiPr", "count": 3, "distances_Å": {"Bi–O": 2.052}, "bond_order": 0.74, "relaxed_force_constant_N_per_m": 265, "ligand's_intrinsic_charge_e": -0.49}], "angles_degrees": {"O–Bi–O": [97, 98]}, "centre's_charge_e": {"intrinsic": 1.46, "Bader": 1.81}, "dipole_moment_D": 0.36, "highest_filled_level_eV": -7.25, "orbital_gap_eV": 6.57, "zero_point_energy_kJ_per_mol": 769.6, "entropy_at_298_K_J_per_mol_K": 578, "strongest_harmonic_infrared_bands_[cm⁻¹,km/mol]": [[990, 187], [1141, 144], [1163, 180], [3045, 126], [3130, 246]], "atoms_Å": "Bi 0.000 0.000 0.000; C -2.397 1.318 2.616; C -0.903 1.554 2.510; C -0.277 1.872 3.852; O -0.257 0.401 1.996; H -2.593 0.456 3.259; H -2.902 2.188 3.041; H -2.824 1.125 1.630; H -0.740 2.409 1.839; H -0.425 1.037 4.540; H 0.796 2.038 3.745; H -0.726 2.766 4.289; C -2.019 3.704 -0.777; C -0.821 2.803 -0.996; C -0.273 2.909 -2.406; O -1.231 1.472 -0.727; H -1.756 4.749 -0.956; H -2.390 3.608 0.244; H -2.824 3.427 -1.461; H -0.027 3.102 -0.298; H 0.016 3.937 -2.636; H 0.608 2.275 -2.521; H -1.031 2.593 -3.126; C 3.145 2.916 -0.032; C 2.351 1.865 0.717; C 3.210 1.084 1.692; O 1.779 0.993 -0.245; H 2.502 3.462 -0.724; H 3.596 3.629 0.661; H 3.941 2.441 -0.609; H 1.559 2.369 1.288; H 3.682 1.750 2.418; H 2.603 0.361 2.239; H 3.994 0.549 1.152"}}], "notes_on_the_results": {"remarks": ["The dimer is bridged by 2 OiPr."]}, "run_times": ["search over shapes, conformers and spins, with the learned potential OrbMol-v2, 2 runs (34 to 68 atoms): 527 to 1,279 s each on 4 vCPUs (AMD EPYC, Intel Xeon).", "PBE0-D3(BJ) relaxations and vibrations, in the DFT code (68 atoms): 172 s on one H200.", "single points in four functionals, with PBE0's charges and bond orders, in the DFT code (68 atoms): 50 s on one H200.", "PBE0-D3(BJ) relaxations and vibrations, in the DFT code (34 atoms): 694 s on 16 vCPUs (AMD EPYC).", "single points in four functionals, with PBE0's charges and bond orders, in the DFT code (34 atoms): 334 s on 16 vCPUs (AMD EPYC).", "PBE0 single points without and with spin–orbit coupling, in the DFT code (68 atoms): 53 s on 32 vCPUs (AMD EPYC).", "PBE0 single points without and with spin–orbit coupling, in the DFT code (34 atoms): 39 s on 16 vCPUs (AMD EPYC)."]}